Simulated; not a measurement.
{"formula": "Cu2HgI4", "space_group": "I-42m", "property": "electronic permittivity and Born charges", "method": {"name": "HSE06 perturbation theory, with the ions held, on the structure from r²SCAN+rVV10", "program": "dft", "known_error": "In our tests of HSE06 on 19 crystals without moments, the electronic permittivity was typically 2% from the measured one, and at worst 35% too low."}, "notes": ["The indices and the reflectance, at normal incidence, hold well below the gap and above the vibrations, and the polarisability is by Clausius and Mossotti's relation. A single permittivity is a mean over directions, and the single index and the reflectance follow from the mean electronic permittivity. The principal indices are listed lowest first, and the birefringence is their spread.", "Tensors have x along a and y in the plane of a and b, and a Born tensor is that of the atom at its site's listed position, with a row for each direction of the field.", "The structure's stability wasn't tested in HSE06.", "The values leave out spin–orbit coupling.", "The remaining notes are on the crystal's structure and ground state.", "r²SCAN binds monovalent Cu in halides too weakly against divalent Cu and the metal, by 0.3 to 0.5 eV for each Cu atom in our tests against measurement. So it makes the real CuCl, CuBr and CuI unstable, and halides with less Cu too stable.", "r²SCAN+rVV10 puts Cu's and Ag's filled d levels too high, so such a compound's gap is typically 1 to 2 eV too narrow, and can close.", "With spin–orbit coupling a gap in r²SCAN+rVV10 is usually too narrow, so it needn't be nearer the real one than the gap without."], "caution": "Some of these results are doubtful; see the notes after them.", "values": {"electronic_permittivity": 5.47, "refractive_index": 2.34, "principal_refractive_indices": [2.332, 2.332, 2.353], "birefringence": 0.021, "reflectance_below_the_gap": 0.161, "electronic_polarisability_Å3_per_formula_unit": 32.1, "electronic_permittivity_tensor": [[5.44, 0, 0], [0, 5.44, 0], [0, 0, 5.54]], "born_charges_e": [{"site": "Cu", "mean": 1.03, "tensor": [[1.07, -0.09, 0], [0.09, 1.07, 0], [0, 0, 0.94]]}, {"site": "Hg", "mean": 2.65, "tensor": [[2.51, 0, 0], [0, 2.51, 0], [0, 0, 2.94]]}, {"site": "I", "mean": -1.18, "tensor": [[-1.16, -0.05, -0.37], [-0.05, -1.16, -0.37], [-0.37, -0.37, -1.21]]}]}, "measured": ["Measured on Cu2HgI4 (I-42m): refractive index 2.168 (film, at 1064 nm)."], "structure": {"cell": {"a": 6.03, "c": 12.348}, "sites": [["Cu", "4d", 0, 0.5, 0.25], ["Hg", "2a", 0, 0, 0], ["I", "8i", 0.2273, 0.2273, 0.3692]], "relaxed_in": "r²SCAN+rVV10", "starting_structure": "a measured one from the Crystallography Open Database"}, "ground_state": {"method": "r²SCAN+rVV10", "program": "dft", "energy_above_hull_meV_per_atom": 5, "magnetic_order": "none"}, "notes_on_the_results": {"notes": ["Those differ slightly, which adds to the error of any difference between the runs, and can by itself fail a check.", "The field's first k-mesh was too coarse, so HSE06's response is from a finer one.", "Where the gap without exact exchange is narrow or closed, as it is here, HSE06's electronic permittivity can be far off."]}, "run_times": {"this_property": ["HSE06 single point (7 atoms, 32 k-points): 18 s on 16 vCPUs (AMD EPYC).", "HSE06 DFPT permittivity and Born charges with their ground state (7 atoms, 32 k-points): 12 min on 16 vCPUs (AMD EPYC).", "r²SCAN DFPT permittivity and Born charges with their ground state (7 atoms, 32 k-points): 2.4 min on 4 vCPUs (AMD EPYC).", "r²SCAN DFPT permittivity and Born charges with their ground state (7 atoms, 5×5×5 k-mesh, 7×7×7 k-mesh for the density and further k-points of its own for the field's response): 41 s on 16 vCPUs (AMD EPYC).", "HSE06 DFPT permittivity and Born charges with their ground state (7 atoms, 147 k-points, further k-points of its own for the field's response): 1.9 min on 32 vCPUs (AMD EPYC).", "Together these used 4.7 vCPU-hours."]}}